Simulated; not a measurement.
{"material": "ScGa₂ on diamond(001)", "family": "contacts to diamond", "design": {"semiconductor": "diamond", "face": "(001)", "contact": "ScGa2", "termination": null}, "name": "ScGa₂ on diamond(001)", "semiconductor": "diamond", "semiconductor_face": "(001)", "contact": "ScGa2", "contact_structure": "relaxed from COD 1523235", "contact_space_group": "Imma", "spin": "none, so any magnetic order is left out", "terminating_element": null, "segregated_element": null, "method": "Periodic cells of alternating semiconductor and contact, each with two interfaces and its own orientation of the contact, which takes the strain. The learned potential PET-MAD chose each cell's endings and arrangement. Our DFT code then relaxed all but the semiconductor's middle in r²SCAN (PAW, 480 eV). A barrier joins r²SCAN's Fermi level to the bulk's HSE06 band edges through the electrostatic potential in that middle, with spin–orbit coupling in the valence edge. It and the interface energy are means of the cell's two interfaces. The interface energy is against the bulk semiconductor and the strained contact, whose strain energy is the learned potential's, at the chemical potentials given, which are in the middle of any range that is left free, and against the pure element for any added atoms. That with no reservoir has each cell at the potentials that favour it least, of those that the two crystals allow. A relaxation has settled once its forces are under 0.12 eV/Å and the next step promises under 0.03 eV, or once they are under 0.35 eV/Å and two steps have gained under 0.03 eV.", "check_against_measurements": {"summary": "This method failed its comparison with measurements on such contacts. Against published hole barriers of 38 contacts on bare or terminated diamond, it was 0.62 eV off (root mean square), and 0.31 eV too high on average. The difference between two contacts or terminations was 0.66 eV off, which ties with the 0.67 eV of predicting none. Compounds and interface energies are unchecked. That comparison came before terminated faces were made to keep their order, and a rerun of most of those cases was no better. The calculated gap is 5.30 eV, against a measured 5.47 (as quoted by Baumann and Nemanich, Journal of Applied Physics 83, 2072, 1998). So these values are this method's, and aren't known to be a real contact's.", "properties": {}}, "notes": ["every interface is clean and at 0 K; the search lets the outer 3 to 4 Å of each crystal mix, which for a reactive metal can take up most or all of the contact, as that may be only 11 Å thick", "the search is short and can miss the lowest arrangement, and the barriers have no image lowering or band bending", "the k-mesh is shifted to leave out the zone's centre, so states at a band's very edge aren't sampled; a negative barrier means that the Fermi level lies in the band, and its size is rough", "VASP supplied the band edges' small steps from the k-mesh to the true extrema, and the spin–orbit shift"], "electron_barrier_eV": 4.1, "hole_barrier_eV": 1.2, "hse06_band_gap_eV": 5.3, "interface_energy_J_per_m2": 3.5, "interface_energy_with_no_reservoir_J_per_m2": 3.7, "values_are": "means over the cells", "cells_without_a_result": 0, "barrier_standard_error_eV": 0.1, "barrier_standard_error_is": "from the 0.14 eV by which such a contact's cells usually scatter", "chemical_potentials_against_the_elements_eV": {"C": 0.0, "Sc": -0.96, "Ga": -0.48}, "cells": [{"contact_face": "(110)", "contact_strains_percent": [2.6, 1.2], "area_angstrom2": 31.7, "formula": "C100Ga14Sc8", "electron_barrier_eV": 4.07, "hole_barrier_eV": 1.23, "interface_energy_J_per_m2": 3.39, "k_mesh": [6, 6, 1], "largest_force_eV_per_angstrom": 0.302, "relaxation_settled": true, "thickest_mixed_layer_angstrom": 0.0, "contact_atoms": 22, "contact_atoms_over_3.6_angstrom_from_the_semiconductors": 14, "structure_from_the_learned_potential": {"lattice_angstrom": [[2.518, 5.035, 0.0], [-5.035, 2.518, 0.0], [2.751, 0.1, 30.569]], "species": ["Ga", "Ga", "Ga", "Sc", "Ga", "Sc", "C", "C", "C", "C", "C", "C", "C", "C", "C", "C", "C", "C", "C", "C", "C", "C", "C", "C", "C", "C", "C", "C", "C", "C", "C", "C", "C", "C", "C", "C", "C", "C", "C", "C", "C", "C", "C", "C", "C", "C", "C", "C", "C", "C", "C", "C", "C", "C", "C", "C", "C", "C", "C", "C", "C", "C", "C", "C", "C", "C", "C", "C", "C", "C", "C", "C", "C", "C", "C", "C", "C", "C", "C", "C", "C", "C", "C", "C", "C", "C", "C", "C", "C", "C", "C", "C", "C", "C", "C", "C", "C", "C", "C", "C", "C", "C", "C", "C", "C", "C", "Sc", "Ga", "Sc", "Ga", "Ga", "Ga", "Sc", "Ga", "Ga", "Sc", "Ga", "Ga", "Sc", "Ga", "Ga", "Sc"], "cartesian_positions_angstrom": [[-3.46, 5.324, -12.531], [-2.323, 3.049, -12.214], [-0.038, 3.774, -10.848], [-4.887, 2.665, -10.733], [-2.338, 1.332, -10.391], [-2.557, 4.809, -9.97], [-1.291, 6.342, -8.969], [-4.243, 3.773, -8.844], [-0.86, 1.246, -8.831], [-0.796, 3.79, -8.825], [0.858, 3.793, -8.832], [-3.845, 2.506, -8.06], [-1.189, 5.087, -8.061], [-1.162, 2.534, -8.025], [1.154, 2.523, -8.016], [1.254, 5.04, -8.004], [-2.527, 5.02, -7.177], [-2.512, 2.552, -7.185], [-2.535, 7.493, -7.09], [0.019, 5.113, -7.092], [-0.006, 2.52, -7.026], [-2.518, 3.787, -6.267], [-2.525, 6.272, -6.226], [-2.515, 1.298, -6.229], [-0.0, 3.804, -6.201], [-0.003, 1.246, -6.195], [-1.26, 6.302, -5.339], [-1.266, 3.793, -5.342], [-3.768, 3.767, -5.342], [1.254, 3.778, -5.324], [-1.263, 1.269, -5.326], [-1.257, 2.528, -4.45], [-1.262, 5.044, -4.45], [1.262, 2.512, -4.449], [-3.777, 2.524, -4.447], [1.258, 5.045, -4.442], [0.0, 5.036, -3.561], [-2.518, 2.518, -3.561], [-2.518, 5.036, -3.561], [0.0, 0.0, -3.561], [0.0, 2.518, -3.561], [0.0, 6.294, -2.67], [-2.518, 3.777, -2.67], [-2.518, 6.294, -2.67], [0.0, 1.259, -2.67], [0.0, 3.777, -2.67], [1.259, 3.777, -1.78], [-1.259, 1.259, -1.78], [-1.259, 3.777, -1.78], [-1.259, 6.294, -1.78], [-3.777, 3.777, -1.78], [1.259, 5.036, -0.89], [-1.259, 2.518, -0.89], [-1.259, 5.036, -0.89], [-3.777, 2.518, -0.89], [1.259, 2.518, -0.89], [-2.518, 5.036, 0.0], [0.0, 0.0, 0.0], [0.0, 2.518, 0.0], [0.0, 5.036, 0.0], [-2.518, 2.518, 0.0], [-2.518, 6.294, 0.89], [0.0, 1.259, 0.89], [0.0, 3.777, 0.89], [-2.518, 1.259, 0.89], [-2.518, 3.777, 0.89], [-1.259, 3.777, 1.78], [-1.259, 6.294, 1.78], [-3.777, 3.777, 1.78], [1.259, 3.777, 1.78], [-1.259, 1.259, 1.78], [-1.259, 5.036, 2.67], [-3.777, 2.518, 2.67], [1.259, 2.518, 2.67], [1.259, 5.036, 2.67], [-1.259, 2.518, 2.67], [0.0, 2.518, 3.561], [0.0, 5.036, 3.561], [-2.518, 2.518, 3.561], [-2.518, 5.036, 3.561], [0.0, 0.0, 3.561], [0.001, 3.771, 4.448], [-2.52, 1.264, 4.444], [-2.526, 3.785, 4.454], [-2.514, 6.294, 4.456], [0.003, 1.25, 4.461], [-1.262, 3.799, 5.316], [-1.263, 1.242, 5.32], [-1.254, 6.326, 5.349], [1.259, 3.747, 5.35], [-3.777, 3.777, 5.388], [-1.249, 2.525, 6.144], [1.246, 4.972, 6.205], [-1.25, 5.104, 6.207], [-3.768, 2.543, 6.3], [1.254, 2.493, 6.3], [0.002, 5.039, 7.108], [-2.41, 2.535, 7.13], [-0.096, 2.516, 7.141], [-2.452, 5.057, 7.172], [2.446, 5.003, 7.182], [-2.117, 1.255, 7.936], [-0.46, 1.264, 7.95], [-0.4, 3.8, 7.947], [-2.051, 3.799, 7.966], [-2.488, 6.259, 8.083], [-3.726, 2.759, 9.089], [1.088, 3.719, 9.506], [-1.387, 4.914, 9.845], [-1.193, 1.286, 9.975], [1.104, 1.995, 11.328], [-2.839, 2.214, 11.644], [1.817, 4.604, 12.22], [-0.619, 2.905, 12.922], [-0.861, 5.444, 13.287], [-3.305, 3.847, 14.025], [-1.13, 1.159, 14.697], [-2.406, 6.49, 14.984], [-0.228, 3.789, 15.658], [-2.675, 2.194, 16.396], [-2.912, 4.736, 16.743], [-0.317, 0.536, 17.466]]}, "structure_relaxed_in_r2scan": {"lattice_angstrom": [[2.518, 5.035, 0.0], [-5.035, 2.518, 0.0], [2.63, 0.526, 30.455]], "species": ["Ga", "Ga", "Ga", "Sc", "Ga", "Sc", "C", "C", "C", "C", "C", "C", "C", "C", "C", "C", "C", "C", "C", "C", "C", "C", "C", "C", "C", "C", "C", "C", "C", "C", "C", "C", "C", "C", "C", "C", "C", "C", "C", "C", "C", "C", "C", "C", "C", "C", "C", "C", "C", "C", "C", "C", "C", "C", "C", "C", "C", "C", "C", "C", "C", "C", "C", "C", "C", "C", "C", "C", "C", "C", "C", "C", "C", "C", "C", "C", "C", "C", "C", "C", "C", "C", "C", "C", "C", "C", "C", "C", "C", "C", "C", "C", "C", "C", "C", "C", "C", "C", "C", "C", "C", "C", "C", "C", "C", "C", "Sc", "Ga", "Sc", "Ga", "Ga", "Ga", "Sc", "Ga", "Ga", "Sc", "Ga", "Ga", "Sc", "Ga", "Ga", "Sc"], "cartesian_positions_angstrom": [[-3.512, 5.098, -12.507], [-2.069, 3.014, -12.184], [0.071, 3.789, -10.795], [-4.82, 2.844, -10.906], [-2.324, 1.344, -10.352], [-2.507, 4.814, -9.979], [-1.286, 6.346, -8.969], [-4.229, 3.759, -8.864], [-0.854, 1.243, -8.843], [-0.809, 3.779, -8.82], [0.842, 3.776, -8.817], [-3.837, 2.509, -8.058], [-1.192, 5.073, -8.045], [-1.166, 2.521, -8.019], [1.156, 2.505, -8.009], [1.26, 5.034, -8.01], [-2.523, 5.015, -7.176], [-2.51, 2.545, -7.19], [-2.532, 7.493, -7.1], [0.02, 5.111, -7.097], [-0.007, 2.509, -7.029], [-2.518, 3.778, -6.264], [-2.522, 6.267, -6.238], [-2.517, 1.3, -6.236], [0.007, 3.797, -6.208], [-0.006, 1.238, -6.202], [-1.26, 6.293, -5.346], [-1.258, 3.79, -5.346], [-3.777, 3.768, -5.34], [1.262, 3.776, -5.331], [-1.263, 1.264, -5.331], [-1.26, 2.523, -4.451], [-1.26, 5.039, -4.451], [1.26, 2.517, -4.449], [-3.775, 2.514, -4.453], [1.258, 5.038, -4.445], [0.0, 5.036, -3.561], [-2.518, 2.518, -3.561], [-2.518, 5.036, -3.561], [0.0, 0.0, -3.561], [0.0, 2.518, -3.561], [0.0, 6.294, -2.67], [-2.518, 3.777, -2.67], [-2.518, 6.294, -2.67], [0.0, 1.259, -2.67], [0.0, 3.777, -2.67], [1.259, 3.777, -1.78], [-1.259, 1.259, -1.78], [-1.259, 3.777, -1.78], [-1.259, 6.294, -1.78], [-3.777, 3.777, -1.78], [1.259, 5.036, -0.89], [-1.259, 2.518, -0.89], [-1.259, 5.036, -0.89], [-3.777, 2.518, -0.89], [1.259, 2.518, -0.89], [-2.518, 5.036, 0.0], [0.0, 0.0, 0.0], [0.0, 2.518, 0.0], [0.0, 5.036, 0.0], [-2.518, 2.518, 0.0], [-2.518, 6.294, 0.89], [0.0, 1.259, 0.89], [0.0, 3.777, 0.89], [-2.518, 1.259, 0.89], [-2.518, 3.777, 0.89], [-1.259, 3.777, 1.78], [-1.259, 6.294, 1.78], [-3.777, 3.777, 1.78], [1.259, 3.777, 1.78], [-1.259, 1.259, 1.78], [-1.259, 5.036, 2.67], [-3.777, 2.518, 2.67], [1.259, 2.518, 2.67], [1.259, 5.036, 2.67], [-1.259, 2.518, 2.67], [0.0, 2.518, 3.561], [0.0, 5.036, 3.561], [-2.518, 2.518, 3.561], [-2.518, 5.036, 3.561], [0.0, 0.0, 3.561], [0.002, 3.772, 4.442], [-2.518, 1.26, 4.442], [-2.524, 3.785, 4.453], [-2.52, 6.292, 4.454], [0.005, 1.249, 4.453], [-1.256, 3.798, 5.312], [-1.259, 1.24, 5.314], [-1.255, 6.321, 5.343], [1.255, 3.746, 5.347], [-3.779, 3.78, 5.381], [-1.252, 2.524, 6.139], [1.239, 4.967, 6.21], [-1.246, 5.096, 6.21], [-3.77, 2.534, 6.284], [1.253, 2.498, 6.299], [-0.003, 5.039, 7.121], [-2.414, 2.53, 7.12], [-0.091, 2.515, 7.127], [-2.458, 5.045, 7.168], [2.453, 5.004, 7.155], [-2.102, 1.259, 7.93], [-0.45, 1.259, 7.93], [-0.402, 3.792, 7.953], [-2.063, 3.796, 7.973], [-2.488, 6.244, 8.077], [-3.781, 2.737, 9.091], [1.07, 3.69, 9.462], [-1.461, 4.725, 10.008], [-1.317, 1.247, 9.908], [0.837, 2.003, 11.29], [-2.788, 2.417, 11.618], [1.746, 4.664, 12.205], [-0.701, 3.14, 12.914], [-0.904, 5.663, 13.21], [-3.371, 4.059, 13.969], [-1.214, 1.312, 14.615], [-2.408, 6.68, 14.949], [-0.268, 3.964, 15.596], [-2.728, 2.345, 16.341], [-2.952, 4.866, 16.655], [-0.348, 0.858, 17.355]]}}, {"contact_face": "(121)", "contact_strains_percent": [3.4, -1.2], "area_angstrom2": 44.4, "formula": "C154Ga22Sc12", "electron_barrier_eV": 4.13, "hole_barrier_eV": 1.17, "interface_energy_J_per_m2": 3.6, "k_mesh": [6, 4, 1], "largest_force_eV_per_angstrom": 0.293, "relaxation_settled": true, "thickest_mixed_layer_angstrom": 0.0, "contact_atoms": 34, "contact_atoms_over_3.6_angstrom_from_the_semiconductors": 24, "structure_from_the_learned_potential": {"lattice_angstrom": [[-5.035, -2.518, 0.0], [2.518, -7.553, 0.0], [-0.756, -3.095, 33.977]], "species": ["Ga", "Sc", "Sc", "Ga", "Ga", "Sc", "Ga", "Ga", "Ga", "Sc", "C", "C", "C", "C", "C", "C", "C", "C", "C", "C", "C", "C", "C", "C", "C", "C", "C", "C", "C", "C", "C", "C", "C", "C", "C", "C", "C", "C", "C", "C", "C", "C", "C", "C", "C", "C", "C", "C", "C", "C", "C", "C", "C", "C", "C", "C", "C", "C", "C", "C", "C", "C", "C", "C", "C", "C", "C", "C", "C", "C", "C", "C", "C", "C", "C", "C", "C", "C", "C", "C", "C", "C", "C", "C", "C", "C", "C", "C", "C", "C", "C", "C", "C", "C", "C", "C", "C", "C", "C", "C", "C", "C", "C", "C", "C", "C", "C", "C", "C", "C", "C", "C", "C", "C", "C", "C", "C", "C", "C", "C", "C", "C", "C", "C", "C", "C", "C", "C", "C", "C", "C", "C", "C", "C", "C", "C", "C", "C", "C", "C", "C", "C", "C", "C", "C", "C", "C", "C", "C", "C", "C", "C", "C", "C", "C", "C", "C", "C", "C", "C", "C", "C", "C", "C", "Sc", "Ga", "Ga", "Ga", "Sc", "Ga", "Ga", "Sc", "Sc", "Ga", "Ga", "Ga", "Ga", "Sc", "Sc", "Ga", "Ga", "Ga", "Ga", "Sc", "Sc", "Ga", "Ga", "Ga"], "cartesian_positions_angstrom": [[-0.372, -4.685, -13.994], [-1.5, -7.25, -13.896], [-1.246, -1.844, -13.774], [-3.072, -4.711, -13.404], [1.302, -6.493, -13.22], [-3.736, -2.615, -11.496], [0.023, -7.676, -11.356], [-0.059, -2.47, -11.373], [-2.61, -7.729, -11.274], [-1.423, -4.961, -11.15], [-2.545, -6.28, -9.84], [0.011, -6.258, -9.817], [0.004, -3.821, -9.8], [-2.506, -3.344, -9.748], [-2.502, -9.202, -9.733], [0.017, -0.887, -9.733], [-2.507, -1.624, -9.713], [1.264, -3.778, -8.99], [-1.264, -6.299, -8.979], [1.243, -6.346, -8.952], [-1.24, -3.721, -8.936], [-1.243, -1.248, -8.915], [-3.763, -3.678, -8.9], [-1.256, -8.896, -8.882], [-3.767, -5.006, -8.052], [-1.267, -7.588, -8.037], [1.273, -5.051, -8.04], [-1.27, -5.024, -8.03], [1.201, -7.564, -7.986], [-1.195, -2.486, -7.981], [-3.77, -2.515, -7.911], [0.004, -5.037, -7.147], [-2.523, -7.559, -7.146], [-2.512, -5.032, -7.145], [0.03, -2.51, -7.114], [-0.021, -7.56, -7.115], [2.498, -7.554, -7.09], [-2.494, -2.51, -7.082], [-2.521, -6.301, -6.25], [0.019, -3.78, -6.238], [-0.015, -6.293, -6.243], [-2.503, -3.778, -6.224], [-2.532, -8.808, -6.225], [0.009, -1.255, -6.213], [0.006, -8.806, -6.21], [-1.265, -6.291, -5.35], [1.266, -3.782, -5.345], [-1.249, -3.783, -5.342], [1.248, -6.29, -5.341], [-3.766, -3.773, -5.33], [-1.26, -8.813, -5.334], [-1.251, -1.261, -5.325], [-3.774, -5.036, -4.452], [1.261, -5.036, -4.448], [-1.263, -7.551, -4.451], [-1.256, -5.036, -4.451], [1.256, -7.552, -4.446], [-1.26, -2.523, -4.447], [-3.776, -2.517, -4.443], [-2.518, -5.036, -3.561], [-2.518, -2.518, -3.561], [0.0, -7.553, -3.561], [0.0, -5.036, -3.561], [0.0, -2.518, -3.561], [0.0, 0.0, -3.561], [-2.518, -7.553, -3.561], [-2.518, -3.777, -2.67], [-2.518, -1.259, -2.67], [0.0, -6.294, -2.67], [0.0, -3.777, -2.67], [0.0, -1.259, -2.67], [-2.518, -8.812, -2.67], [-2.518, -6.294, -2.67], [-1.259, -6.294, -1.78], [-1.259, -3.777, -1.78], [-1.259, -1.259, -1.78], [1.259, -6.294, -1.78], [1.259, -3.777, -1.78], [-3.777, -3.777, -1.78], [-1.259, -8.812, -1.78], [-1.259, -5.036, -0.89], [-1.259, -2.518, -0.89], [1.259, -7.553, -0.89], [1.259, -5.036, -0.89], [-3.777, -5.036, -0.89], [-3.777, -2.518, -0.89], [-1.259, -7.553, -0.89], [0.0, -7.553, 0.0], [0.0, -5.036, 0.0], [0.0, -2.518, 0.0], [0.0, 0.0, 0.0], [-2.518, -7.553, 0.0], [-2.518, -5.036, 0.0], [-2.518, -2.518, 0.0], [0.0, -6.294, 0.89], [0.0, -3.777, 0.89], [0.0, -1.259, 0.89], [-2.518, -8.812, 0.89], [-2.518, -6.294, 0.89], [-2.518, -3.777, 0.89], [-2.518, -1.259, 0.89], [-1.259, -1.259, 1.78], [1.259, -6.294, 1.78], [1.259, -3.777, 1.78], [-3.777, -3.777, 1.78], [-1.259, -8.812, 1.78], [-1.259, -6.294, 1.78], [-1.259, -3.777, 1.78], [1.259, -7.553, 2.67], [1.259, -5.036, 2.67], [-3.777, -5.036, 2.67], [-3.777, -2.518, 2.67], [-1.259, -7.553, 2.67], [-1.259, -5.036, 2.67], [-1.259, -2.518, 2.67], [0.0, -2.518, 3.561], [0.0, 0.0, 3.561], [-2.518, -7.553, 3.561], [-2.518, -5.036, 3.561], [-2.518, -2.518, 3.561], [0.0, -7.553, 3.561], [0.0, -5.036, 3.561], [-2.521, -1.258, 4.432], [0.01, -1.258, 4.443], [-2.524, -8.813, 4.439], [-2.512, -3.78, 4.448], [-0.016, -6.288, 4.45], [0.004, -3.784, 4.454], [-2.526, -6.29, 4.457], [-1.263, -8.812, 5.32], [-1.261, -1.256, 5.318], [1.243, -6.297, 5.329], [-3.761, -3.782, 5.334], [-1.244, -3.776, 5.347], [-3.781, -6.299, 5.358], [-1.279, -6.292, 5.348], [1.237, -7.556, 6.196], [-3.757, -2.516, 6.19], [-1.24, -2.507, 6.224], [-1.291, -7.565, 6.229], [-3.772, -5.031, 6.251], [1.25, -5.044, 6.25], [-1.258, -5.037, 6.254], [-0.001, -0.0, 7.016], [-0.064, -7.571, 7.092], [-2.463, -2.506, 7.092], [0.015, -5.047, 7.144], [-2.528, -5.021, 7.145], [0.006, -2.489, 7.145], [-2.538, -7.584, 7.162], [0.001, -1.177, 7.985], [-2.535, -8.913, 8.006], [-0.009, -8.816, 8.017], [-0.014, -6.343, 8.049], [-2.499, -3.725, 8.057], [0.015, -3.773, 8.086], [-2.52, -6.29, 8.094], [-1.263, -0.899, 8.818], [-3.79, -3.386, 8.835], [-1.273, -9.18, 8.831], [1.248, -6.726, 8.853], [-1.26, -6.248, 8.9], [-1.264, -3.821, 8.911], [-3.744, -6.31, 8.94], [0.168, -5.109, 10.258], [-3.679, -4.868, 10.373], [-1.178, -7.611, 10.472], [-1.276, -2.397, 10.462], [-2.552, -9.974, 10.596], [-2.547, -3.601, 12.321], [-3.197, -7.879, 12.499], [-0.005, -8.25, 12.873], [0.254, -2.837, 12.99], [-0.87, -5.412, 13.085], [-4.724, -2.51, 13.489], [-2.412, -6.684, 14.636], [-0.979, -1.292, 15.228], [-2.413, -3.815, 15.154], [0.423, -6.154, 15.53], [-1.116, -8.674, 15.524], [0.481, -3.253, 15.859], [-2.485, -9.931, 17.215], [-0.89, -4.512, 17.554], [-2.422, -7.03, 17.547], [-2.103, -1.813, 17.919], [-3.542, -4.335, 17.85], [0.416, -6.495, 18.443], [0.197, -3.121, 19.58]]}, "structure_relaxed_in_r2scan": {"lattice_angstrom": [[-5.035, -2.518, 0.0], [2.518, -7.553, 0.0], [-0.632, -3.264, 33.875]], "species": ["Ga", "Sc", "Sc", "Ga", "Ga", "Sc", "Ga", "Ga", "Ga", "Sc", "C", "C", "C", "C", "C", "C", "C", "C", "C", "C", "C", "C", "C", "C", "C", "C", "C", "C", "C", "C", "C", "C", "C", "C", "C", "C", "C", "C", "C", "C", "C", "C", "C", "C", "C", "C", "C", "C", "C", "C", "C", "C", "C", "C", "C", "C", "C", "C", "C", "C", "C", "C", "C", "C", "C", "C", "C", "C", "C", "C", "C", "C", "C", "C", "C", "C", "C", "C", "C", "C", "C", "C", "C", "C", "C", "C", "C", "C", "C", "C", "C", "C", "C", "C", "C", "C", "C", "C", "C", "C", "C", "C", "C", "C", "C", "C", "C", "C", "C", "C", "C", "C", "C", "C", "C", "C", "C", "C", "C", "C", "C", "C", "C", "C", "C", "C", "C", "C", "C", "C", "C", "C", "C", "C", "C", "C", "C", "C", "C", "C", "C", "C", "C", "C", "C", "C", "C", "C", "C", "C", "C", "C", "C", "C", "C", "C", "C", "C", "C", "C", "C", "C", "C", "C", "Sc", "Ga", "Ga", "Ga", "Sc", "Ga", "Ga", "Sc", "Sc", "Ga", "Ga", "Ga", "Ga", "Sc", "Sc", "Ga", "Ga", "Ga", "Ga", "Sc", "Sc", "Ga", "Ga", "Ga"], "cartesian_positions_angstrom": [[-0.435, -4.536, -13.865], [-1.572, -7.14, -13.877], [-1.371, -1.74, -13.722], [-3.085, -4.585, -13.452], [1.231, -6.404, -13.172], [-3.795, -2.607, -11.471], [0.025, -7.648, -11.346], [0.012, -2.56, -11.386], [-2.564, -7.689, -11.278], [-1.488, -4.951, -11.18], [-2.548, -6.256, -9.821], [0.001, -6.162, -9.78], [0.004, -3.942, -9.772], [-2.513, -3.35, -9.752], [-2.519, -9.153, -9.735], [0.01, -0.95, -9.733], [-2.515, -1.618, -9.715], [1.265, -3.797, -8.965], [-1.276, -6.282, -8.951], [1.243, -6.329, -8.93], [-1.25, -3.748, -8.924], [-1.252, -1.265, -8.913], [-3.768, -3.686, -8.899], [-1.263, -8.891, -8.884], [-3.771, -5.015, -8.057], [-1.257, -7.578, -8.048], [1.278, -5.048, -8.025], [-1.288, -5.029, -8.018], [1.209, -7.568, -7.996], [-1.197, -2.506, -7.994], [-3.78, -2.516, -7.925], [-0.001, -5.036, -7.14], [-2.516, -7.554, -7.143], [-2.524, -5.03, -7.139], [0.026, -2.507, -7.127], [-0.02, -7.561, -7.119], [2.5, -7.553, -7.091], [-2.498, -2.517, -7.098], [-2.518, -6.293, -6.244], [0.014, -3.773, -6.241], [-0.009, -6.293, -6.237], [-2.507, -3.778, -6.226], [-2.524, -8.805, -6.228], [0.002, -1.259, -6.216], [0.001, -8.815, -6.218], [-1.262, -6.29, -5.346], [1.263, -3.776, -5.346], [-1.249, -3.78, -5.342], [1.255, -6.288, -5.343], [-3.771, -3.772, -5.335], [-1.262, -8.811, -5.336], [-1.259, -1.257, -5.332], [-3.775, -5.034, -4.451], [1.257, -5.032, -4.452], [-1.26, -7.55, -4.451], [-1.257, -5.035, -4.451], [1.258, -7.548, -4.448], [-1.258, -2.518, -4.449], [-3.776, -2.514, -4.446], [-2.518, -5.036, -3.561], [-2.518, -2.518, -3.561], [0.0, -7.553, -3.561], [0.0, -5.036, -3.561], [0.0, -2.518, -3.561], [0.0, 0.0, -3.561], [-2.518, -7.553, -3.561], [-2.518, -3.777, -2.67], [-2.518, -1.259, -2.67], [0.0, -6.294, -2.67], [0.0, -3.777, -2.67], [0.0, -1.259, -2.67], [-2.518, -8.812, -2.67], [-2.518, -6.294, -2.67], [-1.259, -6.294, -1.78], [-1.259, -3.777, -1.78], [-1.259, -1.259, -1.78], [1.259, -6.294, -1.78], [1.259, -3.777, -1.78], [-3.777, -3.777, -1.78], [-1.259, -8.812, -1.78], [-1.259, -5.036, -0.89], [-1.259, -2.518, -0.89], [1.259, -7.553, -0.89], [1.259, -5.036, -0.89], [-3.777, -5.036, -0.89], [-3.777, -2.518, -0.89], [-1.259, -7.553, -0.89], [0.0, -7.553, 0.0], [0.0, -5.036, 0.0], [0.0, -2.518, 0.0], [0.0, 0.0, 0.0], [-2.518, -7.553, 0.0], [-2.518, -5.036, 0.0], [-2.518, -2.518, 0.0], [0.0, -6.294, 0.89], [0.0, -3.777, 0.89], [0.0, -1.259, 0.89], [-2.518, -8.812, 0.89], [-2.518, -6.294, 0.89], [-2.518, -3.777, 0.89], [-2.518, -1.259, 0.89], [-1.259, -1.259, 1.78], [1.259, -6.294, 1.78], [1.259, -3.777, 1.78], [-3.777, -3.777, 1.78], [-1.259, -8.812, 1.78], [-1.259, -6.294, 1.78], [-1.259, -3.777, 1.78], [1.259, -7.553, 2.67], [1.259, -5.036, 2.67], [-3.777, -5.036, 2.67], [-3.777, -2.518, 2.67], [-1.259, -7.553, 2.67], [-1.259, -5.036, 2.67], [-1.259, -2.518, 2.67], [0.0, -2.518, 3.561], [0.0, 0.0, 3.561], [-2.518, -7.553, 3.561], [-2.518, -5.036, 3.561], [-2.518, -2.518, 3.561], [0.0, -7.553, 3.561], [0.0, -5.036, 3.561], [-2.518, -1.258, 4.446], [0.002, -1.258, 4.446], [-2.519, -8.813, 4.448], [-2.513, -3.779, 4.453], [-0.007, -6.291, 4.454], [0.007, -3.778, 4.457], [-2.523, -6.291, 4.457], [-1.258, -8.818, 5.329], [-1.259, -1.26, 5.331], [1.251, -6.293, 5.336], [-3.771, -3.776, 5.335], [-1.247, -3.777, 5.346], [-3.774, -6.295, 5.357], [-1.272, -6.3, 5.35], [1.234, -7.555, 6.206], [-3.759, -2.517, 6.213], [-1.237, -2.513, 6.235], [-1.287, -7.568, 6.237], [-3.778, -5.028, 6.248], [1.265, -5.041, 6.25], [-1.264, -5.035, 6.246], [-0.004, -0.004, 7.035], [-0.064, -7.568, 7.106], [-2.465, -2.512, 7.111], [0.025, -5.047, 7.124], [-2.54, -5.025, 7.132], [0.003, -2.502, 7.158], [-2.524, -7.574, 7.17], [-0.003, -1.186, 7.989], [-2.53, -8.905, 8.009], [-0.012, -8.811, 8.024], [-0.014, -6.324, 8.035], [-2.506, -3.75, 8.044], [0.018, -3.796, 8.06], [-2.526, -6.272, 8.074], [-1.264, -0.905, 8.826], [-3.784, -3.446, 8.844], [-1.273, -9.122, 8.846], [1.25, -6.722, 8.864], [-1.267, -6.122, 8.886], [-1.26, -3.92, 8.889], [-3.747, -6.332, 8.934], [0.233, -5.12, 10.294], [-3.734, -4.901, 10.392], [-1.284, -7.502, 10.503], [-1.285, -2.429, 10.456], [-2.499, -9.98, 10.58], [-2.496, -3.663, 12.283], [-3.216, -8.002, 12.566], [0.109, -8.326, 12.834], [0.308, -2.93, 12.989], [-0.831, -5.534, 12.974], [-4.646, -2.588, 13.483], [-2.327, -6.747, 14.592], [-0.922, -1.34, 15.207], [-2.352, -3.875, 15.14], [0.461, -6.214, 15.461], [-1.037, -8.764, 15.459], [0.526, -3.339, 15.826], [-2.422, -9.99, 17.161], [-0.858, -4.567, 17.527], [-2.356, -7.116, 17.525], [-2.06, -1.902, 17.846], [-3.492, -4.436, 17.779], [0.43, -6.584, 18.395], [0.235, -3.191, 19.502]]}}], "notes_on_the_results": {"notes": ["the search could add or remove atoms at the chemical potentials given, as if from a reservoir, and the interface energy includes what that gained; had the two crystals been their only source, with pure elements left over, the same cells would give 3.70 J/m², or less if those elements reacted in turn"]}, "run_times": ["structure search with the learned potential PET-MAD, 2 runs (122 to 188 atoms): 1,266 to 1,528 s each on 16 vCPUs (AMD EPYC).", "r²SCAN relaxation in our DFT code, 2 runs (122 to 188 atoms): 78 to 338 s each on 16 vCPUs (AMD EPYC).", "r²SCAN single point in our DFT code (122 atoms): 268 s on 16 vCPUs (Intel Xeon).", "r²SCAN single point in our DFT code (188 atoms): 177 s on 16 vCPUs (Intel Xeon)."]}